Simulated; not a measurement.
{"formula": "ScZr2N3", "space_group": "P-3m1", "property": "plasma frequency and Fermi velocity", "method": {"name": "r²SCAN", "program": "The DFT code and BoltzTraP2 26.3.1", "known_error": "In our tests on 28 metals, its plasma frequencies missed the measured ones by 13% in the median and were mostly too high, most of all in the magnets Fe and FeSn, at 1.7 and 2.6 times the measured."}, "notes": ["BoltzTraP2 interpolated the bands from 6341 irreducible k-points. The sums over the Fermi surface are at 300 K, without spin–orbit coupling. The plasma frequency is Drude's, unscreened. All electrons are taken to have one mean free path λ, which isn't calculated. Correlations that make electrons heavier are left out."], "structure": {"cell": {"a": 3.22, "c": 7.901}, "sites": [["Sc", "1a", 0, 0, 0], ["Zr", "2d", "1/3", "2/3", 0.3326], ["N", "1b", 0, 0, 0.5], ["N", "2d", "1/3", "2/3", 0.8352]], "relaxed_in": "r²SCAN", "starting_structure": "a calculated one from the Open Quantum Materials Database"}, "values": {"plasma_frequency_eV": 6.39, "rms_fermi_velocity_1e5_m_per_s": 8.33, "resistivity_times_mean_free_path_1e-16_ohm_m2": 10.4, "lowest_plasma_frequency_eV": 5.34, "highest_plasma_frequency_eV": 6.86, "resistivity_times_mean_free_path_along_best_axis_1e-16_ohm_m2": 9.15, "resistivity_times_mean_free_path_along_worst_axis_1e-16_ohm_m2": 14.5}, "ground_state": {"method": "r²SCAN", "program": "dft", "energy_above_hull_meV_per_atom": 12, "magnetic_order": "none"}, "notes_on_the_results": {"notes": ["The plasma frequency is 6.86 eV in the ab plane and 5.34 along c, with a root mean square of 6.39. On their own k-mesh, these sums have 0.27 states per eV and atom at the Fermi level.", "The resistivity times λ is 9.15 × 10⁻¹⁶ Ω m² in the ab plane and 14.5 along c, with a harmonic mean of 10.4.", "The remaining notes are on the crystal's structure and ground state.", "Another structure of this formula, one from Alexandria in space group Immm, lies 10 meV per atom below the crystal."]}, "run_times": {"this_property": ["r²SCAN single point with band energies, 6 runs (6 atoms, 576 k-points): from 9 s (bands at 119 k-points) to 16 s (bands at 320 k-points) on 4 vCPUs (AMD EPYC), summing to 76 s.", "r²SCAN single point with band energies, 5 runs (6 atoms, 576 k-points): from 8 s (bands at 846 k-points) to 18 s (bands at 2,113 k-points) on 16 vCPUs (AMD EPYC), summing to 71 s.", "BoltzTraP2, band interpolation and Boltzmann transport, 4 runs (6 atoms, 3 bands): from 9 s (119 irreducible k-points) to 43 s (2,234 irreducible k-points) on 4 vCPUs (AMD EPYC), summing to 73 s.", "BoltzTraP2, band interpolation and Boltzmann transport (6 atoms, 3 bands, 6,341 irreducible k-points): 2.5 min on 32 vCPUs (Intel Xeon).", "Together these used 1.8 vCPU-hours."]}}